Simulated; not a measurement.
{"material": "amorphous Ga₁O₀.₉₁N₀.₃₉ on GaN", "family": "amorphous insulators on GaN and silicon carbide", "design": {"channel": "GaN", "host": "Ga", "guest": null, "share": 0.2, "nitrogen": 0.3}, "what": "one periodic stack of amorphous Ga₁O₀.₉₁N₀.₃₉ and GaN(0001), with two interfaces", "formula": "Ga180H18N146O60", "method": "Quenched from the melt with the learned potential PET-MAD, and partly relaxed in r²SCAN with the channel's inner planes held. The barriers use this stack's line-up, HSE06 edges for the channel, and dielectric-dependent PBE0 edges for the vibrating glass. The channel is two mirrored halves, whose backs are capped with hydrogen and face each other across a gap.", "check_against_measurements": {"summary": "Barriers for holes were compared with 18 photoemission values from three groups, mostly of simple oxides on GaN. A change of insulator within one group's values was 0.63 eV off, against 1.03 eV for predicting no change, but among the metal oxides alone it was hardly better than predicting no change. Barriers for electrons failed the same check (1.6 eV off, no better than no change), and oxynitrides, the interface's own dipole and the other properties are unchecked.", "properties": {"barrier for holes": {"bar": "missed, with an error in a change of 0.63 eV, where 0.5 was allowed and predicting no change gives 1.03", "least_change_taken_as_resolved": "0.65 eV"}}, "failed": {"barrier for electrons": "an error in a change of 1.63 eV, against a bar of 0.50 and 1.60 for predicting no change"}}, "known_limit": "Against 12 measured cases on GaN and SiC, ten of this method's conduction edges were within about 0.8 eV, as often high as low. MgO's was about 3 eV too low, and that of an oxide of Al and Ti 1.5 eV too high. So a change in the barrier for electrons between insulators was no better than predicting none.", "caveats": ["By our own rule, a cell is partly crystallised if its cations' strongest Bragg peak is over half a perfect crystal's. Glassy ones have 0.15 to 0.4 of it, and some lie between.", "The hybrid's gaps of these glasses can miss those of real films by about 2 eV either way. Silica's is 9.9 eV against a measured 8.9 (Afanas'ev and Stesmans, 2000), and MgO's barriers on GaN are 2.3 eV for holes and 0.1 for electrons, against a measured 1.2 and 2.8 (Supardan and colleagues, 2019)."], "against_photoemission": "This very pair wasn't compared. In the check's Ga₂O₃ on GaN, the insulator's conduction edge over the channel's valence edge is 0.38 eV below one group's measured value, and the barrier for holes is within 0.1 eV of one group's measured value. Nitrogen moves the valence edge, and this design may miss by another amount.", "quench_ps": 13.8, "partly_crystallised": false, "strongest_bragg_peak_of_the_cations": 0.218, "barriers_ev": {"electrons": 0.038, "holes": 0.138}, "r2scan_gap_at_one_k_point_ev": 1.433, "largest_force_left_ev_angstrom": 0.029, "structure_from_learned_potential": {"lattice_angstrom": [[9.567, 5.524, 0.0], [-9.567, 5.524, 0.0], [0.0, 0.0, 48.507]], "sites_fractional": [["Ga", 0.0033, 0.5049, 0.5786], ["Ga", 0.1689, 0.8361, 0.5773], ["Ga", 0.9998, 0.0005, 0.578], ["Ga", 0.1623, 0.3363, 0.5807], ["Ga", 0.3314, 0.6707, 0.5795], ["Ga", 0.333, 0.17, 0.5766], ["Ga", 0.5014, 0.5031, 0.5759], ["Ga", 0.669, 0.8372, 0.577], ["Ga", 0.4996, 0.0052, 0.5784], ["Ga", 0.6648, 0.3352, 0.5781], ["Ga", 0.8338, 0.6679, 0.5786], ["Ga", 0.8333, 0.1681, 0.5762], ["N", 0.1674, 0.6693, 0.5645], ["N", 0.3338, 0.0027, 0.5641], ["N", 0.1637, 0.1712, 0.5652], ["N", 0.3309, 0.5016, 0.5662], ["N", 0.5015, 0.838, 0.5655], ["N", 0.501, 0.3368, 0.564], ["N", 0.669, 0.6693, 0.5646], ["N", 0.8345, 0.001, 0.5643], ["N", 0.6659, 0.1697, 0.5654], ["N", 0.8339, 0.5008, 0.5659], ["N", 0.9999, 0.8337, 0.5649], ["N", 0.0008, 0.3382, 0.5654], ["Ga", 0.1671, 0.667, 0.5247], ["Ga", 0.3334, 0.0, 0.5244], ["Ga", 0.1659, 0.1676, 0.5251], ["Ga", 0.332, 0.4999, 0.5254], ["Ga", 0.4998, 0.8338, 0.5251], ["Ga", 0.5002, 0.3335, 0.5242], ["Ga", 0.6675, 0.6671, 0.5244], ["Ga", 0.8338, 0.9997, 0.5243], ["Ga", 0.666, 0.1668, 0.5248], ["Ga", 0.8337, 0.5002, 0.5252], ["Ga", 0.0001, 0.8334, 0.5248], ["Ga", 0.0012, 0.3346, 0.525], ["N", 0.0, 0.5, 0.5117], ["N", 0.1667, 0.8333, 0.5117], ["N", 0.0, 0.0, 0.5117], ["N", 0.1667, 0.3333, 0.5117], ["N", 0.3333, 0.6667, 0.5117], ["N", 0.3333, 0.1667, 0.5117], ["N", 0.5, 0.5, 0.5117], ["N", 0.6667, 0.8333, 0.5117], ["N", 0.5, 0.0, 0.5117], ["N", 0.6667, 0.3333, 0.5117], ["N", 0.8333, 0.6667, 0.5117], ["N", 0.8333, 0.1667, 0.5117], ["Ga", 0.0, 0.5, 0.4713], ["Ga", 0.1667, 0.8333, 0.4713], ["Ga", 0.0, 0.0, 0.4713], ["Ga", 0.1667, 0.3333, 0.4713], ["Ga", 0.3333, 0.6667, 0.4713], ["Ga", 0.3333, 0.1667, 0.4713], ["Ga", 0.5, 0.5, 0.4713], ["Ga", 0.6667, 0.8333, 0.4713], ["Ga", 0.5, 0.0, 0.4713], ["Ga", 0.6667, 0.3333, 0.4713], ["Ga", 0.8333, 0.6667, 0.4713], ["Ga", 0.8333, 0.1667, 0.4713], ["N", 0.1667, 0.6667, 0.4581], ["N", 0.3333, 1.0, 0.4581], ["N", 0.1667, 0.1667, 0.4581], ["N", 0.3333, 0.5, 0.4581], ["N", 0.5, 0.8333, 0.4581], ["N", 0.5, 0.3333, 0.4581], ["N", 0.6667, 0.6667, 0.4581], ["N", 0.8333, 1.0, 0.4581], ["N", 0.6667, 0.1667, 0.4581], ["N", 0.8333, 0.5, 0.4581], ["N", 0.0, 0.8333, 0.4581], ["N", 1.0, 0.3333, 0.4581], ["Ga", 0.1667, 0.6667, 0.4178], ["Ga", 0.3333, 1.0, 0.4178], ["Ga", 0.1667, 0.1667, 0.4178], ["Ga", 0.3333, 0.5, 0.4178], ["Ga", 0.5, 0.8333, 0.4178], ["Ga", 0.5, 0.3333, 0.4178], ["Ga", 0.6667, 0.6667, 0.4178], ["Ga", 0.8333, 1.0, 0.4178], ["Ga", 0.6667, 0.1667, 0.4178], ["Ga", 0.8333, 0.5, 0.4178], ["Ga", 0.0, 0.8333, 0.4178], ["Ga", 1.0, 0.3333, 0.4178], ["N", 0.0, 0.5, 0.4046], ["N", 0.1667, 0.8333, 0.4046], ["N", 0.0, 0.0, 0.4046], ["N", 0.1667, 0.3333, 0.4046], ["N", 0.3333, 0.6667, 0.4046], ["N", 0.3333, 0.1667, 0.4046], ["N", 0.5, 0.5, 0.4046], ["N", 0.6667, 0.8333, 0.4046], ["N", 0.5, 0.0, 0.4046], ["N", 0.6667, 0.3333, 0.4046], ["N", 0.8333, 0.6667, 0.4046], ["N", 0.8333, 0.1667, 0.4046], ["Ga", 0.0, 0.5, 0.3643], ["Ga", 0.1667, 0.8333, 0.3643], ["Ga", 0.0, 0.0, 0.3643], ["Ga", 0.1667, 0.3333, 0.3643], ["Ga", 0.3333, 0.6667, 0.3643], ["Ga", 0.3333, 0.1667, 0.3643], ["Ga", 0.5, 0.5, 0.3643], ["Ga", 0.6667, 0.8333, 0.3643], ["Ga", 0.5, 0.0, 0.3643], ["Ga", 0.6667, 0.3333, 0.3643], ["Ga", 0.8333, 0.6667, 0.3643], ["Ga", 0.8333, 0.1667, 0.3643], ["N", 0.1667, 0.6667, 0.3511], ["N", 0.3333, 1.0, 0.3511], ["N", 0.1667, 0.1667, 0.3511], ["N", 0.3333, 0.5, 0.3511], ["N", 0.5, 0.8333, 0.3511], ["N", 0.5, 0.3333, 0.3511], ["N", 0.6667, 0.6667, 0.3511], ["N", 0.8333, 1.0, 0.3511], ["N", 0.6667, 0.1667, 0.3511], ["N", 0.8333, 0.5, 0.3511], ["N", 0.0, 0.8333, 0.3511], ["N", 1.0, 0.3333, 0.3511], ["H", 0.3333, 1.0, 0.33], ["H", 0.1667, 0.1667, 0.33], ["H", 0.3333, 0.5, 0.33], ["H", 0.5, 0.8333, 0.33], ["H", 0.6667, 0.6667, 0.33], ["H", 0.6667, 0.1667, 0.33], ["H", 0.8333, 0.5, 0.33], ["H", 0.0, 0.8333, 0.33], ["H", 1.0, 0.3333, 0.33], ["Ga", 0.9973, 0.4908, 0.9993], ["Ga", 0.1641, 0.8246, 0.9988], ["Ga", 0.9981, 0.9915, 0.0018], ["Ga", 0.1672, 0.3243, 0.9984], ["Ga", 0.3346, 0.658, 0.9998], ["Ga", 0.3317, 0.154, 0.999], ["Ga", 0.4996, 0.4946, 0.001], ["Ga", 0.6673, 0.8257, 0.0006], ["Ga", 0.4969, 0.9891, 0.9996], ["Ga", 0.6623, 0.3254, 0.0007], ["Ga", 0.8295, 0.6579, 0.0034], ["Ga", 0.836, 0.1618, 0.9998], ["N", 0.1657, 0.6582, 0.0121], ["N", 0.3311, 0.9888, 0.0134], ["N", 0.1669, 0.1589, 0.0131], ["N", 0.3308, 0.4915, 0.0128], ["N", 0.5002, 0.8263, 0.0131], ["N", 0.4956, 0.3252, 0.0133], ["N", 0.6639, 0.6598, 0.0149], ["N", 0.8319, 0.9945, 0.0135], ["N", 0.665, 0.1582, 0.0121], ["N", 0.8311, 0.4895, 0.0139], ["N", 0.9999, 0.8255, 0.014], ["N", 0.0032, 0.3289, 0.0128], ["Ga", 0.1666, 0.6658, 0.0528], ["Ga", 0.3329, 0.9987, 0.0532], ["Ga", 0.1675, 0.1664, 0.0532], ["Ga", 0.3326, 0.4987, 0.0532], ["Ga", 0.5, 0.8327, 0.0533], ["Ga", 0.4991, 0.3321, 0.0534], ["Ga", 0.666, 0.666, 0.0544], ["Ga", 0.8331, 0.9995, 0.0536], ["Ga", 0.6664, 0.1653, 0.053], ["Ga", 0.8333, 0.4981, 0.0538], ["Ga", 0.001, 0.8328, 0.0539], ["Ga", 0.0011, 0.3333, 0.0531], ["N", 0.0, 0.5, 0.0667], ["N", 0.1667, 0.8333, 0.0667], ["N", 0.0, 0.0, 0.0667], ["N", 0.1667, 0.3333, 0.0667], ["N", 0.3333, 0.6667, 0.0667], ["N", 0.3333, 0.1667, 0.0667], ["N", 0.5, 0.5, 0.0667], ["N", 0.6667, 0.8333, 0.0667], ["N", 0.5, 0.0, 0.0667], ["N", 0.6667, 0.3333, 0.0667], ["N", 0.8333, 0.6667, 0.0667], ["N", 0.8333, 0.1667, 0.0667], ["Ga", 0.0, 0.5, 0.1071], ["Ga", 0.1667, 0.8333, 0.1071], ["Ga", 0.0, 0.0, 0.1071], ["Ga", 0.1667, 0.3333, 0.1071], ["Ga", 0.3333, 0.6667, 0.1071], ["Ga", 0.3333, 0.1667, 0.1071], ["Ga", 0.5, 0.5, 0.1071], ["Ga", 0.6667, 0.8333, 0.1071], ["Ga", 0.5, 0.0, 0.1071], ["Ga", 0.6667, 0.3333, 0.1071], ["Ga", 0.8333, 0.6667, 0.1071], ["Ga", 0.8333, 0.1667, 0.1071], ["N", 0.1667, 0.6667, 0.1203], ["N", 0.3333, 1.0, 0.1203], ["N", 0.1667, 0.1667, 0.1203], ["N", 0.3333, 0.5, 0.1203], ["N", 0.5, 0.8333, 0.1203], ["N", 0.5, 0.3333, 0.1203], ["N", 0.6667, 0.6667, 0.1203], ["N", 0.8333, 1.0, 0.1203], ["N", 0.6667, 0.1667, 0.1203], ["N", 0.8333, 0.5, 0.1203], ["N", 0.0, 0.8333, 0.1203], ["N", 1.0, 0.3333, 0.1203], ["Ga", 0.1667, 0.6667, 0.1606], ["Ga", 0.3333, 1.0, 0.1606], ["Ga", 0.1667, 0.1667, 0.1606], ["Ga", 0.3333, 0.5, 0.1606], ["Ga", 0.5, 0.8333, 0.1606], ["Ga", 0.5, 0.3333, 0.1606], ["Ga", 0.6667, 0.6667, 0.1606], ["Ga", 0.8333, 1.0, 0.1606], ["Ga", 0.6667, 0.1667, 0.1606], ["Ga", 0.8333, 0.5, 0.1606], ["Ga", 0.0, 0.8333, 0.1606], ["Ga", 1.0, 0.3333, 0.1606], ["N", 0.0, 0.5, 0.1738], ["N", 0.1667, 0.8333, 0.1738], ["N", 0.0, 0.0, 0.1738], ["N", 0.1667, 0.3333, 0.1738], ["N", 0.3333, 0.6667, 0.1738], ["N", 0.3333, 0.1667, 0.1738], ["N", 0.5, 0.5, 0.1738], ["N", 0.6667, 0.8333, 0.1738], ["N", 0.5, 0.0, 0.1738], ["N", 0.6667, 0.3333, 0.1738], ["N", 0.8333, 0.6667, 0.1738], ["N", 0.8333, 0.1667, 0.1738], ["Ga", 0.0, 0.5, 0.2142], ["Ga", 0.1667, 0.8333, 0.2142], ["Ga", 0.0, 0.0, 0.2142], ["Ga", 0.1667, 0.3333, 0.2142], ["Ga", 0.3333, 0.6667, 0.2142], ["Ga", 0.3333, 0.1667, 0.2142], ["Ga", 0.5, 0.5, 0.2142], ["Ga", 0.6667, 0.8333, 0.2142], ["Ga", 0.5, 0.0, 0.2142], ["Ga", 0.6667, 0.3333, 0.2142], ["Ga", 0.8333, 0.6667, 0.2142], ["Ga", 0.8333, 0.1667, 0.2142], ["N", 0.1667, 0.6667, 0.2274], ["N", 0.3333, 1.0, 0.2274], ["N", 0.1667, 0.1667, 0.2274], ["N", 0.3333, 0.5, 0.2274], ["N", 0.5, 0.8333, 0.2274], ["N", 0.5, 0.3333, 0.2274], ["N", 0.6667, 0.6667, 0.2274], ["N", 0.8333, 1.0, 0.2274], ["N", 0.6667, 0.1667, 0.2274], ["N", 0.8333, 0.5, 0.2274], ["N", 0.0, 0.8333, 0.2274], ["N", 1.0, 0.3333, 0.2274], ["H", 0.3333, 1.0, 0.2484], ["H", 0.1667, 0.1667, 0.2484], ["H", 0.3333, 0.5, 0.2484], ["H", 0.5, 0.8333, 0.2484], ["H", 0.6667, 0.6667, 0.2484], ["H", 0.6667, 0.1667, 0.2484], ["H", 0.8333, 0.5, 0.2484], ["H", 0.0, 0.8333, 0.2484], ["H", 1.0, 0.3333, 0.2484], ["O", 0.9307, 0.7318, 0.7216], ["O", 0.688, 0.6573, 0.9213], ["Ga", 0.3111, 0.6743, 0.8364], ["Ga", 0.9237, 0.0175, 0.6872], ["O", 0.266, 0.3552, 0.8129], ["Ga", 0.004, 0.1513, 0.6345], ["O", 0.9508, 0.6625, 0.8724], ["Ga", 0.318, 0.6458, 0.6756], ["O", 0.4218, 0.4905, 0.7633], ["O", 0.8397, 0.3558, 0.715], ["Ga", 0.6225, 0.395, 0.8418], ["O", 0.6437, 0.3355, 0.6168], ["Ga", 0.6293, 0.1993, 0.8857], ["Ga", 0.8348, 0.831, 0.633], ["O", 0.4464, 0.676, 0.8114], ["N", 0.3297, 0.1771, 0.6152], ["O", 0.5865, 0.4961, 0.8144], ["Ga", 0.0839, 0.7987, 0.8478], ["O", 0.5366, 0.8173, 0.9167], ["O", 0.225, 0.9438, 0.8673], ["O", 0.7071, 0.0702, 0.8798], ["N", 0.7193, 0.9767, 0.8209], ["O", 0.9752, 0.4891, 0.9604], ["N", 0.107, 0.3405, 0.739], ["Ga", 0.9702, 0.6526, 0.9455], ["Ga", 0.7985, 0.6182, 0.8064], ["Ga", 0.8061, 0.6277, 0.8965], ["Ga", 0.3349, 0.1383, 0.8537], ["Ga", 0.2007, 0.1744, 0.797], ["Ga", 0.8203, 0.3815, 0.7922], ["O", 0.3274, 0.3006, 0.8679], ["Ga", 0.0038, 0.1542, 0.9389], ["Ga", 0.5257, 0.4496, 0.6918], ["Ga", 0.754, 0.1611, 0.6444], ["N", 0.4287, 0.8245, 0.8617], ["Ga", 0.3431, 0.9014, 0.8863], ["N", 0.7165, 0.4953, 0.674], ["Ga", 0.6896, 0.2235, 0.7404], ["Ga", 0.6114, 0.948, 0.8505], ["Ga", 0.6542, 0.4836, 0.9446], ["N", 0.5122, 0.1057, 0.7244], ["N", 0.0016, 0.0914, 0.7905], ["N", 0.1548, 0.809, 0.9584], ["N", 0.371, 0.2964, 0.7138], ["N", 0.8191, 0.8242, 0.672], ["Ga", 0.4339, 0.5039, 0.8016], ["Ga", 0.4691, 0.436, 0.8909], ["O", 0.8427, 0.9914, 0.9219], ["O", 0.9604, 0.7945, 0.8228], ["N", 0.1423, 0.5052, 0.6799], ["Ga", 0.9545, 0.9001, 0.7933], ["Ga", 0.5178, 0.6646, 0.9419], ["N", 0.1542, 0.3356, 0.6224], ["Ga", 0.1763, 0.0093, 0.629], ["Ga", 0.8451, 0.6779, 0.6883], ["Ga", 0.5279, 0.0155, 0.6932], ["N", 0.5938, 0.8151, 0.7585], ["O", 0.9766, 0.2832, 0.9155], ["O", 0.3606, 0.6713, 0.9613], ["O", 0.1487, 0.126, 0.9216], ["Ga", 0.486, 0.1891, 0.6385], ["O", 0.1734, 0.3018, 0.9602], ["Ga", 0.0585, 0.453, 0.7167], ["Ga", 0.3859, 0.6792, 0.8916], ["O", 0.8173, 0.6445, 0.9658], ["Ga", 0.9689, 0.2093, 0.7619], ["O", 0.9218, 0.289, 0.7943], ["O", 0.5074, 0.5051, 0.9627], ["N", 0.9169, 0.0041, 0.7254], ["O", 0.881, 0.3477, 0.6544], ["Ga", 0.2029, 0.3452, 0.8501], ["Ga", 0.2779, 0.1917, 0.6817], ["Ga", 0.6781, 0.4976, 0.6351], ["O", 0.8472, 0.1601, 0.6134], ["O", 0.8892, 0.5694, 0.7779], ["N", 0.011, 0.226, 0.8504], ["O", 0.6745, 0.8192, 0.6158], ["N", 0.5294, 0.2127, 0.8558], ["N", 0.3288, 0.1285, 0.9599], ["Ga", 0.9043, 0.1406, 0.8184], ["O", 0.4793, 0.9741, 0.9603], ["Ga", 0.8269, 0.8289, 0.941], ["Ga", 0.1924, 0.8675, 0.686], ["N", 0.4351, 0.3289, 0.66], ["Ga", 0.5015, 0.6787, 0.6293], ["Ga", 0.1399, 0.9724, 0.9431], ["O", 0.8673, 0.1823, 0.9624], ["Ga", 0.0715, 0.4383, 0.6445], ["O", 0.1143, 0.6259, 0.7325], ["N", 0.6182, 0.6192, 0.7124], ["O", 0.0991, 0.1331, 0.6698], ["Ga", 0.333, 0.3434, 0.6305], ["Ga", 0.0109, 0.6834, 0.6316], ["Ga", 0.5616, 0.6459, 0.7457], ["O", 0.7639, 0.7551, 0.7909], ["O", 0.0283, 0.5356, 0.6172], ["O", 0.6723, 0.8075, 0.9629], ["O", 0.6321, 0.9252, 0.7013], ["N", 0.1748, 0.8423, 0.6174], ["N", 0.609, 0.1612, 0.6653], ["O", 0.836, 0.3483, 0.8752], ["O", 0.2345, 0.0781, 0.8224], ["O", 0.9656, 0.7997, 0.9222], ["Ga", 0.6814, 0.9984, 0.9184], ["Ga", 0.0035, 0.6733, 0.7505], ["O", 0.4494, 0.0604, 0.9063], ["Ga", 0.2741, 0.3399, 0.7414], ["O", 0.6423, 0.3179, 0.9622], ["O", 0.2743, 0.1867, 0.7619], ["O", 0.0282, 0.7304, 0.6695], ["N", 0.8023, 0.4651, 0.8258], ["Ga", 0.7297, 0.9535, 0.7364], ["N", 0.3459, 0.6892, 0.6185], ["Ga", 0.9349, 0.5073, 0.8533], ["Ga", 0.0214, 0.9211, 0.7332], ["O", 0.4876, 0.0196, 0.6173], ["O", 0.3479, 0.8418, 0.6746], ["N", 0.4808, 0.6509, 0.6668], ["O", 0.6884, 0.1829, 0.9237], ["O", 0.8574, 0.0902, 0.6611], ["O", 0.6668, 0.298, 0.7712], ["O", 0.0518, 0.8597, 0.7664], ["O", 0.5063, 0.5117, 0.6158], ["Ga", 0.3191, 0.8013, 0.9464], ["O", 0.7824, 0.1277, 0.7501], ["O", 0.1978, 0.9787, 0.716], ["O", 0.2704, 0.029, 0.6634], ["Ga", 0.3068, 0.269, 0.9416], ["O", 0.269, 0.7431, 0.9091], ["O", 0.9888, 0.9761, 0.9635], ["O", 0.6424, 0.5137, 0.8732], ["Ga", 0.636, 0.7637, 0.6878], ["Ga", 0.634, 0.8286, 0.7958], ["Ga", 0.8629, 0.3244, 0.9399], ["Ga", 0.9146, 0.234, 0.88], ["Ga", 0.3433, 0.8486, 0.6302], ["O", 0.4821, 0.3435, 0.9215], ["O", 0.8161, 0.5031, 0.9224], ["O", 0.2842, 0.5342, 0.8611], ["N", 0.9991, 0.9906, 0.6181], ["Ga", 0.3706, 0.1415, 0.734], ["N", 0.8338, 0.663, 0.6191], ["Ga", 0.7608, 0.3506, 0.6811], ["O", 0.4099, 0.5462, 0.9098], ["O", 0.1284, 0.6535, 0.8384], ["Ga", 0.4972, 0.1413, 0.9436]]}, "structure_after_r2scan": {"lattice_angstrom": [[9.567, 5.524, 0.0], [-9.567, 5.524, 0.0], [0.0, 0.0, 48.507]], "sites_fractional": [["Ga", 0.0026, 0.5062, 0.579], ["Ga", 0.1684, 0.8379, 0.5776], ["Ga", 0.9995, 0.0026, 0.5783], ["Ga", 0.1618, 0.338, 0.581], ["Ga", 0.3306, 0.6726, 0.5795], ["Ga", 0.3332, 0.1718, 0.5769], ["Ga", 0.5011, 0.5052, 0.5763], ["Ga", 0.6686, 0.8387, 0.5771], ["Ga", 0.4991, 0.0065, 0.5788], ["Ga", 0.6643, 0.3372, 0.5786], ["Ga", 0.8331, 0.6693, 0.579], ["Ga", 0.8327, 0.1701, 0.5765], ["N", 0.1663, 0.6707, 0.5646], ["N", 0.3337, 0.0043, 0.5642], ["N", 0.1638, 0.1729, 0.5653], ["N", 0.3307, 0.5033, 0.5662], ["N", 0.5015, 0.8399, 0.5655], ["N", 0.501, 0.3389, 0.5642], ["N", 0.6685, 0.6706, 0.5646], ["N", 0.8342, 0.0031, 0.5644], ["N", 0.6652, 0.1715, 0.5655], ["N", 0.8335, 0.5022, 0.566], ["N", 0.9993, 0.8352, 0.5651], ["N", 0.0006, 0.34, 0.5654], ["Ga", 0.1668, 0.6672, 0.5248], ["Ga", 0.3334, 0.0002, 0.5246], ["Ga", 0.1659, 0.1679, 0.5252], ["Ga", 0.3319, 0.5, 0.5255], ["Ga", 0.4999, 0.8342, 0.5252], ["Ga", 0.5003, 0.3338, 0.5244], ["Ga", 0.6675, 0.6672, 0.5245], ["Ga", 0.8338, 1.0, 0.5245], ["Ga", 0.6658, 0.167, 0.525], ["Ga", 0.8337, 0.5003, 0.5254], ["Ga", 1.0, 0.8335, 0.525], ["Ga", 0.0013, 0.335, 0.5251], ["N", 0.0, 0.5, 0.5117], ["N", 0.1667, 0.8333, 0.5117], ["N", 0.0, 0.0, 0.5117], ["N", 0.1667, 0.3333, 0.5117], ["N", 0.3333, 0.6667, 0.5117], ["N", 0.3333, 0.1667, 0.5117], ["N", 0.5, 0.5, 0.5117], ["N", 0.6667, 0.8333, 0.5117], ["N", 0.5, 0.0, 0.5117], ["N", 0.6667, 0.3333, 0.5117], ["N", 0.8333, 0.6667, 0.5117], ["N", 0.8333, 0.1667, 0.5117], ["Ga", 0.0, 0.5, 0.4713], ["Ga", 0.1667, 0.8333, 0.4713], ["Ga", 0.0, 0.0, 0.4713], ["Ga", 0.1667, 0.3333, 0.4713], ["Ga", 0.3333, 0.6667, 0.4713], ["Ga", 0.3333, 0.1667, 0.4713], ["Ga", 0.5, 0.5, 0.4713], ["Ga", 0.6667, 0.8333, 0.4713], ["Ga", 0.5, 0.0, 0.4713], ["Ga", 0.6667, 0.3333, 0.4713], ["Ga", 0.8333, 0.6667, 0.4713], ["Ga", 0.8333, 0.1667, 0.4713], ["N", 0.1667, 0.6667, 0.4581], ["N", 0.3333, 1.0, 0.4581], ["N", 0.1667, 0.1667, 0.4581], ["N", 0.3333, 0.5, 0.4581], ["N", 0.5, 0.8333, 0.4581], ["N", 0.5, 0.3333, 0.4581], ["N", 0.6667, 0.6667, 0.4581], ["N", 0.8333, 1.0, 0.4581], ["N", 0.6667, 0.1667, 0.4581], ["N", 0.8333, 0.5, 0.4581], ["N", 0.0, 0.8333, 0.4581], ["N", 1.0, 0.3333, 0.4581], ["Ga", 0.1667, 0.6667, 0.4178], ["Ga", 0.3333, 1.0, 0.4178], ["Ga", 0.1667, 0.1667, 0.4178], ["Ga", 0.3333, 0.5, 0.4178], ["Ga", 0.5, 0.8333, 0.4178], ["Ga", 0.5, 0.3333, 0.4178], ["Ga", 0.6667, 0.6667, 0.4178], ["Ga", 0.8333, 1.0, 0.4178], ["Ga", 0.6667, 0.1667, 0.4178], ["Ga", 0.8333, 0.5, 0.4178], ["Ga", 0.0, 0.8333, 0.4178], ["Ga", 1.0, 0.3333, 0.4178], ["N", 0.0, 0.5, 0.4046], ["N", 0.1667, 0.8333, 0.4046], ["N", 0.0, 0.0, 0.4046], ["N", 0.1667, 0.3333, 0.4046], ["N", 0.3333, 0.6667, 0.4046], ["N", 0.3333, 0.1667, 0.4046], ["N", 0.5, 0.5, 0.4046], ["N", 0.6667, 0.8333, 0.4046], ["N", 0.5, 0.0, 0.4046], ["N", 0.6667, 0.3333, 0.4046], ["N", 0.8333, 0.6667, 0.4046], ["N", 0.8333, 0.1667, 0.4046], ["Ga", 0.0, 0.5, 0.3643], ["Ga", 0.1667, 0.8333, 0.3643], ["Ga", 0.0, 0.0, 0.3643], ["Ga", 0.1667, 0.3333, 0.3643], ["Ga", 0.3333, 0.6667, 0.3643], ["Ga", 0.3333, 0.1667, 0.3643], ["Ga", 0.5, 0.5, 0.3643], ["Ga", 0.6667, 0.8333, 0.3643], ["Ga", 0.5, 0.0, 0.3643], ["Ga", 0.6667, 0.3333, 0.3643], ["Ga", 0.8333, 0.6667, 0.3643], ["Ga", 0.8333, 0.1667, 0.3643], ["N", 0.1667, 0.6667, 0.3511], ["N", 0.3333, 1.0, 0.3511], ["N", 0.1667, 0.1667, 0.3511], ["N", 0.3333, 0.5, 0.3511], ["N", 0.5, 0.8333, 0.3511], ["N", 0.5, 0.3333, 0.3511], ["N", 0.6667, 0.6667, 0.3511], ["N", 0.8333, 1.0, 0.3511], ["N", 0.6667, 0.1667, 0.3511], ["N", 0.8333, 0.5, 0.3511], ["N", 0.0, 0.8333, 0.3511], ["N", 1.0, 0.3333, 0.3511], ["H", 0.3333, 1.0, 0.33], ["H", 0.1667, 0.1667, 0.33], ["H", 0.3333, 0.5, 0.33], ["H", 0.5, 0.8333, 0.33], ["H", 0.6667, 0.6667, 0.33], ["H", 0.6667, 0.1667, 0.33], ["H", 0.8333, 0.5, 0.33], ["H", 0.0, 0.8333, 0.33], ["H", 1.0, 0.3333, 0.33], ["Ga", 0.9986, 0.4943, 0.9994], ["Ga", 0.1658, 0.8282, 0.9989], ["Ga", 0.9995, 0.9952, 0.0019], ["Ga", 0.169, 0.3275, 0.9984], ["Ga", 0.3361, 0.6616, 0.9998], ["Ga", 0.3328, 0.1574, 0.9989], ["Ga", 0.5013, 0.4986, 0.0011], ["Ga", 0.6686, 0.8293, 0.0009], ["Ga", 0.4986, 0.9927, 0.9998], ["Ga", 0.6634, 0.3293, 0.0007], ["Ga", 0.831, 0.6615, 0.0035], ["Ga", 0.8379, 0.1651, 0.9999], ["N", 0.1672, 0.6613, 0.0121], ["N", 0.3328, 0.9924, 0.0135], ["N", 0.1682, 0.1621, 0.0132], ["N", 0.3322, 0.495, 0.0128], ["N", 0.5014, 0.8295, 0.0133], ["N", 0.4966, 0.3286, 0.0133], ["N", 0.6656, 0.6634, 0.0151], ["N", 0.8335, 0.9978, 0.0136], ["N", 0.6669, 0.162, 0.0121], ["N", 0.8324, 0.4928, 0.0139], ["N", 0.0014, 0.829, 0.014], ["N", 0.0051, 0.3324, 0.0129], ["Ga", 0.1667, 0.6661, 0.0528], ["Ga", 0.333, 0.9991, 0.0533], ["Ga", 0.1677, 0.1668, 0.0532], ["Ga", 0.3326, 0.4991, 0.0532], ["Ga", 0.5001, 0.8331, 0.0534], ["Ga", 0.499, 0.3325, 0.0534], ["Ga", 0.6661, 0.6663, 0.0544], ["Ga", 0.8332, 0.9998, 0.0537], ["Ga", 0.6665, 0.1657, 0.053], ["Ga", 0.8334, 0.4984, 0.0539], ["Ga", 0.0011, 0.8332, 0.0539], ["Ga", 0.0015, 0.3338, 0.0531], ["N", 0.0, 0.5, 0.0667], ["N", 0.1667, 0.8333, 0.0667], ["N", 0.0, 0.0, 0.0667], ["N", 0.1667, 0.3333, 0.0667], ["N", 0.3333, 0.6667, 0.0667], ["N", 0.3333, 0.1667, 0.0667], ["N", 0.5, 0.5, 0.0667], ["N", 0.6667, 0.8333, 0.0667], ["N", 0.5, 0.0, 0.0667], ["N", 0.6667, 0.3333, 0.0667], ["N", 0.8333, 0.6667, 0.0667], ["N", 0.8333, 0.1667, 0.0667], ["Ga", 0.0, 0.5, 0.1071], ["Ga", 0.1667, 0.8333, 0.1071], ["Ga", 0.0, 0.0, 0.1071], ["Ga", 0.1667, 0.3333, 0.1071], ["Ga", 0.3333, 0.6667, 0.1071], ["Ga", 0.3333, 0.1667, 0.1071], ["Ga", 0.5, 0.5, 0.1071], ["Ga", 0.6667, 0.8333, 0.1071], ["Ga", 0.5, 0.0, 0.1071], ["Ga", 0.6667, 0.3333, 0.1071], ["Ga", 0.8333, 0.6667, 0.1071], ["Ga", 0.8333, 0.1667, 0.1071], ["N", 0.1667, 0.6667, 0.1203], ["N", 0.3333, 1.0, 0.1203], ["N", 0.1667, 0.1667, 0.1203], ["N", 0.3333, 0.5, 0.1203], ["N", 0.5, 0.8333, 0.1203], ["N", 0.5, 0.3333, 0.1203], ["N", 0.6667, 0.6667, 0.1203], ["N", 0.8333, 1.0, 0.1203], ["N", 0.6667, 0.1667, 0.1203], ["N", 0.8333, 0.5, 0.1203], ["N", 0.0, 0.8333, 0.1203], ["N", 1.0, 0.3333, 0.1203], ["Ga", 0.1667, 0.6667, 0.1606], ["Ga", 0.3333, 1.0, 0.1606], ["Ga", 0.1667, 0.1667, 0.1606], ["Ga", 0.3333, 0.5, 0.1606], ["Ga", 0.5, 0.8333, 0.1606], ["Ga", 0.5, 0.3333, 0.1606], ["Ga", 0.6667, 0.6667, 0.1606], ["Ga", 0.8333, 1.0, 0.1606], ["Ga", 0.6667, 0.1667, 0.1606], ["Ga", 0.8333, 0.5, 0.1606], ["Ga", 0.0, 0.8333, 0.1606], ["Ga", 1.0, 0.3333, 0.1606], ["N", 0.0, 0.5, 0.1738], ["N", 0.1667, 0.8333, 0.1738], ["N", 0.0, 0.0, 0.1738], ["N", 0.1667, 0.3333, 0.1738], ["N", 0.3333, 0.6667, 0.1738], ["N", 0.3333, 0.1667, 0.1738], ["N", 0.5, 0.5, 0.1738], ["N", 0.6667, 0.8333, 0.1738], ["N", 0.5, 0.0, 0.1738], ["N", 0.6667, 0.3333, 0.1738], ["N", 0.8333, 0.6667, 0.1738], ["N", 0.8333, 0.1667, 0.1738], ["Ga", 0.0, 0.5, 0.2142], ["Ga", 0.1667, 0.8333, 0.2142], ["Ga", 0.0, 0.0, 0.2142], ["Ga", 0.1667, 0.3333, 0.2142], ["Ga", 0.3333, 0.6667, 0.2142], ["Ga", 0.3333, 0.1667, 0.2142], ["Ga", 0.5, 0.5, 0.2142], ["Ga", 0.6667, 0.8333, 0.2142], ["Ga", 0.5, 0.0, 0.2142], ["Ga", 0.6667, 0.3333, 0.2142], ["Ga", 0.8333, 0.6667, 0.2142], ["Ga", 0.8333, 0.1667, 0.2142], ["N", 0.1667, 0.6667, 0.2274], ["N", 0.3333, 1.0, 0.2274], ["N", 0.1667, 0.1667, 0.2274], ["N", 0.3333, 0.5, 0.2274], ["N", 0.5, 0.8333, 0.2274], ["N", 0.5, 0.3333, 0.2274], ["N", 0.6667, 0.6667, 0.2274], ["N", 0.8333, 1.0, 0.2274], ["N", 0.6667, 0.1667, 0.2274], ["N", 0.8333, 0.5, 0.2274], ["N", 0.0, 0.8333, 0.2274], ["N", 1.0, 0.3333, 0.2274], ["H", 0.3333, 1.0, 0.2484], ["H", 0.1667, 0.1667, 0.2484], ["H", 0.3333, 0.5, 0.2484], ["H", 0.5, 0.8333, 0.2484], ["H", 0.6667, 0.6667, 0.2484], ["H", 0.6667, 0.1667, 0.2484], ["H", 0.8333, 0.5, 0.2484], ["H", 0.0, 0.8333, 0.2484], ["H", 1.0, 0.3333, 0.2484], ["O", 0.9291, 0.7374, 0.7216], ["O", 0.6917, 0.6683, 0.9214], ["Ga", 0.3147, 0.6865, 0.8368], ["Ga", 0.9232, 0.0215, 0.6873], ["O", 0.2689, 0.3654, 0.8134], ["Ga", 0.0029, 0.1547, 0.6348], ["O", 0.9532, 0.6746, 0.8727], ["Ga", 0.3188, 0.6524, 0.6761], ["O", 0.4225, 0.4976, 0.7638], ["O", 0.8396, 0.3594, 0.7156], ["Ga", 0.6265, 0.4061, 0.8422], ["O", 0.6423, 0.3399, 0.617], ["Ga", 0.6365, 0.2122, 0.8861], ["Ga", 0.8346, 0.8349, 0.6332], ["O", 0.4499, 0.6868, 0.8119], ["N", 0.33, 0.1805, 0.6154], ["O", 0.589, 0.5062, 0.815], ["Ga", 0.0876, 0.8113, 0.8484], ["O", 0.5407, 0.8278, 0.917], ["O", 0.2291, 0.9557, 0.8682], ["O", 0.712, 0.0814, 0.8799], ["N", 0.7217, 0.9888, 0.8209], ["O", 0.9755, 0.4934, 0.9606], ["N", 0.1101, 0.3486, 0.7395], ["Ga", 0.9719, 0.6587, 0.9454], ["Ga", 0.8013, 0.6284, 0.8066], ["Ga", 0.8074, 0.6365, 0.8964], ["Ga", 0.34, 0.1502, 0.8546], ["Ga", 0.2042, 0.1842, 0.7975], ["Ga", 0.8215, 0.3904, 0.7928], ["O", 0.3299, 0.3114, 0.8686], ["Ga", 0.0084, 0.1597, 0.9387], ["Ga", 0.5266, 0.4531, 0.6925], ["Ga", 0.754, 0.1654, 0.6449], ["N", 0.433, 0.8363, 0.862], ["Ga", 0.3487, 0.9139, 0.8866], ["N", 0.7164, 0.4989, 0.6744], ["Ga", 0.6898, 0.2275, 0.7414], ["Ga", 0.6151, 0.9597, 0.8506], ["Ga", 0.6564, 0.4912, 0.9447], ["N", 0.5123, 0.1092, 0.7253], ["N", 0.0053, 0.1013, 0.7909], ["N", 0.1565, 0.8132, 0.9588], ["N", 0.3713, 0.3002, 0.7141], ["N", 0.8201, 0.8279, 0.6721], ["Ga", 0.4367, 0.5141, 0.8021], ["Ga", 0.4716, 0.447, 0.8911], ["O", 0.8456, 0.9987, 0.922], ["O", 0.9659, 0.805, 0.8229], ["N", 0.1435, 0.5101, 0.6802], ["Ga", 0.9572, 0.9097, 0.7936], ["Ga", 0.5218, 0.674, 0.9419], ["N", 0.1541, 0.3391, 0.6226], ["Ga", 0.1757, 0.0128, 0.6291], ["Ga", 0.8464, 0.6823, 0.6882], ["Ga", 0.5292, 0.0215, 0.6938], ["N", 0.596, 0.823, 0.7588], ["O", 0.9834, 0.2905, 0.9155], ["O", 0.3637, 0.6786, 0.9615], ["O", 0.1514, 0.1309, 0.9214], ["Ga", 0.4861, 0.195, 0.6392], ["O", 0.177, 0.306, 0.9603], ["Ga", 0.0588, 0.4584, 0.7171], ["Ga", 0.3899, 0.6907, 0.8918], ["O", 0.8199, 0.6503, 0.966], ["Ga", 0.9717, 0.218, 0.7625], ["O", 0.9254, 0.3001, 0.7947], ["O", 0.5119, 0.5148, 0.9629], ["N", 0.9181, 0.0109, 0.7254], ["O", 0.8823, 0.3502, 0.6553], ["Ga", 0.2065, 0.3563, 0.8504], ["Ga", 0.2767, 0.197, 0.6819], ["Ga", 0.6775, 0.5015, 0.6357], ["O", 0.8474, 0.1664, 0.6135], ["O", 0.887, 0.576, 0.7778], ["N", 0.0148, 0.2361, 0.8506], ["O", 0.6745, 0.8219, 0.6156], ["N", 0.5349, 0.2242, 0.8565], ["N", 0.3296, 0.1326, 0.9599], ["Ga", 0.9078, 0.1512, 0.8185], ["O", 0.481, 0.9807, 0.9607], ["Ga", 0.8298, 0.8376, 0.9411], ["Ga", 0.1924, 0.8725, 0.6863], ["N", 0.4352, 0.3339, 0.6603], ["Ga", 0.5005, 0.6836, 0.6294], ["Ga", 0.1404, 0.9755, 0.943], ["O", 0.8734, 0.1879, 0.9627], ["Ga", 0.072, 0.4419, 0.6449], ["O", 0.1122, 0.6321, 0.7322], ["N", 0.6141, 0.6237, 0.7126], ["O", 0.0982, 0.1414, 0.6702], ["Ga", 0.3329, 0.3469, 0.6307], ["Ga", 0.0103, 0.6868, 0.6319], ["Ga", 0.559, 0.6528, 0.7458], ["O", 0.7667, 0.7668, 0.792], ["O", 0.027, 0.5383, 0.6174], ["O", 0.6758, 0.8154, 0.9632], ["O", 0.6329, 0.9309, 0.7016], ["N", 0.174, 0.8456, 0.6175], ["N", 0.6091, 0.1667, 0.6657], ["O", 0.8429, 0.3612, 0.8761], ["O", 0.2409, 0.0908, 0.8232], ["O", 0.9702, 0.8099, 0.9228], ["Ga", 0.686, 0.0082, 0.9183], ["Ga", 0.0025, 0.6799, 0.7506], ["O", 0.4565, 0.0719, 0.9067], ["Ga", 0.2765, 0.3458, 0.7419], ["O", 0.6409, 0.324, 0.9624], ["O", 0.2769, 0.1935, 0.7625], ["O", 0.0292, 0.734, 0.6697], ["N", 0.8063, 0.4761, 0.8264], ["Ga", 0.7317, 0.9606, 0.7365], ["N", 0.3445, 0.6928, 0.6182], ["Ga", 0.9402, 0.5203, 0.8537], ["Ga", 0.0209, 0.9265, 0.7332], ["O", 0.4867, 0.0222, 0.6175], ["O", 0.348, 0.8482, 0.6748], ["N", 0.4815, 0.6599, 0.6667], ["O", 0.6958, 0.1921, 0.9242], ["O", 0.853, 0.0888, 0.6607], ["O", 0.6662, 0.3013, 0.7722], ["O", 0.0507, 0.8656, 0.7665], ["O", 0.5055, 0.5158, 0.6159], ["Ga", 0.3216, 0.8085, 0.9466], ["O", 0.7851, 0.1339, 0.7507], ["O", 0.1986, 0.9824, 0.7164], ["O", 0.2662, 0.0333, 0.6637], ["Ga", 0.3089, 0.2727, 0.9413], ["O", 0.2737, 0.755, 0.9093], ["O", 0.9919, 0.9831, 0.9637], ["O", 0.6447, 0.5248, 0.8735], ["Ga", 0.637, 0.7695, 0.688], ["Ga", 0.6362, 0.8384, 0.7961], ["Ga", 0.8709, 0.3289, 0.9401], ["Ga", 0.9185, 0.2444, 0.88], ["Ga", 0.3424, 0.8519, 0.6306], ["O", 0.4846, 0.3533, 0.9216], ["O", 0.8179, 0.5134, 0.9223], ["O", 0.2867, 0.5458, 0.8614], ["N", 0.9989, 0.9946, 0.6182], ["Ga", 0.3701, 0.1458, 0.7343], ["N", 0.8335, 0.6663, 0.6193], ["Ga", 0.761, 0.3546, 0.6817], ["O", 0.4139, 0.5578, 0.9101], ["O", 0.1324, 0.6657, 0.8394], ["Ga", 0.4995, 0.1478, 0.9439]]}, "definitions": "The barrier for holes is the channel's valence edge less the insulator's, and that for electrons is the insulator's conduction edge less the channel's. By our own rule, the glass's valence edge passes over one filled level for every 20 anions, which in oxides usually puts it 0.2 to 0.7 eV under the highest, and with nitrogen can put it further. Its conduction edge passes over up to as many empty levels that are spread over fewer than ten atoms.", "run_times": ["r²SCAN and HSE06 on the channel's crystal (4 atoms): 11 s on 16 vCPUs (Intel Xeon).", "melt, quench and vibrations of the glass with PET-MAD, 6 runs (129 atoms): 2,944 to 3,300 s each on 4 vCPUs (AMD EPYC).", "r²SCAN relaxation of the glass in the DFT code, 6 runs (129 atoms): 248 to 1,184 s each on 16 vCPUs (Intel Xeon).", "levels of the glass in the DFT code, once with HSE06 and twice with dielectric-dependent PBE0, 6 runs (129 atoms): 490 to 1,210 s each on 16 vCPUs (AMD EPYC, Intel Xeon).", "melt and quench of the insulator on the channel with PET-MAD, 10 runs (314 atoms): 1,257 to 2,028 s each on 16 vCPUs (AMD EPYC, Intel Xeon).", "r²SCAN relaxation of the stack in the DFT code, 10 runs (404 atoms): 375 to 792 s each on 16 vCPUs (AMD EPYC, Intel Xeon)."]}